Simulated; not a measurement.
{"formula": "BaCaGa2", "space_group": "Cmcm", "property": "electric field gradients and quadrupole couplings", "method": {"name": "r²SCAN", "program": "dft", "known_error": "In our tests on 74 crystals, 83 quadrupole couplings of various elements lay typically 10% from the measured ones, and within 25% four times in five, though small ones can be far off."}, "notes": ["The gradients are for atoms at rest. Vzz is the tensor's principal value of largest size. A coupling is the size of eQVzz/h, for the isotope's tabulated quadrupole moment Q (Stone, IAEA, INDC(NDS)-0833, 2021)."], "caution": "Some of these results are doubtful; see the notes after them.", "structure": {"cell": {"a": 4.35, "b": 17.031, "c": 7.489}, "sites": [["Ba", "4c", 0, 0.1018, 0.25], ["Ca", "4c", 0, 0.3636, 0.25], ["Ga", "8f", 0, 0.252, 0.5832]], "relaxed_in": "r²SCAN", "starting_structure": "a calculated one from the Alexandria database"}, "values": {"sites": {"Ba": {"Vzz_1e21_V_per_m2": -4.13, "asymmetry": 0.52, "isotope": "137Ba", "quadrupole_coupling_size_MHz": 23.6, "highest_NQR_line_MHz": 12.3}, "Ca": {"Vzz_1e21_V_per_m2": 0.78, "asymmetry": 0.3, "isotope": "43Ca", "quadrupole_coupling_size_MHz": 0.768, "highest_NQR_line_MHz": 0.163}, "Ga": {"Vzz_1e21_V_per_m2": 2.66, "asymmetry": 0.09, "Vzz_axis": "along b", "isotope": "69Ga", "quadrupole_coupling_size_MHz": 11.0, "highest_NQR_line_MHz": 5.5}}}, "ground_state": {"method": "r²SCAN", "program": "dft", "energy_above_hull_meV_per_atom": 31, "magnetic_order": "none"}, "notes_on_the_results": {"notes": ["Among the atoms of Ga, Vzz lies along 2 different directions.", "By Löwdin's projections, Ga's p orbital along the axis of Vzz holds 0.90 electrons, and the two across it 0.79 each on average. These counts move charge from anions to cations, so they compare only between sites with like neighbours, and to about 0.03 electron. In our tests an imbalance of under 0.2 electron followed the gradient poorly.", "At Ba and Ca, a coarser mesh of k-points may change the gradient by up to a quarter, or by 0.04 × 10²¹ V/m² where it is small."]}, "run_times": {"this_property": ["r²SCAN single point with electric field gradients, 2 runs (8 atoms): 6 s (756 k-points) and 18 s (1,440 k-points) on 16 vCPUs.", "r²SCAN single point (8 atoms, 360 k-points): 33 s on 4 vCPUs (Intel Xeon).", "Together these used 8.6 vCPU-minutes."]}}